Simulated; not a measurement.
{"material": "amorphous Ga₀.₇Sc₀.₃O₁.₅ on GaN", "family": "amorphous insulators on GaN and silicon carbide", "design": {"channel": "GaN", "host": "Ga", "guest": "Sc", "share": 0.3, "nitrogen": 0}, "what": "one periodic stack of amorphous Ga₀.₇Sc₀.₃O₁.₅ and GaN(0001), with two interfaces", "formula": "Ga155Sc15H18N120O84", "method": "Quenched from the melt with the learned potential PET-MAD, and partly relaxed in r²SCAN with the channel's inner planes held. The barriers use this stack's line-up, HSE06 edges for the channel, and dielectric-dependent PBE0 edges for the vibrating glass. The channel is two mirrored halves, whose backs are capped with hydrogen and face each other across a gap.", "check_against_measurements": {"summary": "Barriers for holes were compared with 18 photoemission values from three groups, mostly of simple oxides on GaN. A change of insulator within one group's values was 0.63 eV off, against 1.03 eV for predicting no change, but among the metal oxides alone it was hardly better than predicting no change. Barriers for electrons failed the same check (1.6 eV off, no better than no change), and oxynitrides, the interface's own dipole and the other properties are unchecked.", "properties": {"barrier for holes": {"bar": "missed, with an error in a change of 0.63 eV, where 0.5 was allowed and predicting no change gives 1.03", "least_change_taken_as_resolved": "0.65 eV"}}, "failed": {"barrier for electrons": "an error in a change of 1.63 eV, against a bar of 0.50 and 1.60 for predicting no change"}}, "known_limit": "Against 12 measured cases on GaN and SiC, ten of this method's conduction edges were within about 0.8 eV, as often high as low. MgO's was about 3 eV too low, and that of an oxide of Al and Ti 1.5 eV too high. So a change in the barrier for electrons between insulators was no better than predicting none.", "caveats": ["By our own rule, a cell is partly crystallised if its cations' strongest Bragg peak is over half a perfect crystal's. Glassy ones have 0.15 to 0.4 of it, and some lie between.", "The hybrid's gaps of these glasses can miss those of real films by about 2 eV either way. Silica's is 9.9 eV against a measured 8.9 (Afanas'ev and Stesmans, 2000), and MgO's barriers on GaN are 2.3 eV for holes and 0.1 for electrons, against a measured 1.2 and 2.8 (Supardan and colleagues, 2019)."], "against_photoemission": "This very pair wasn't compared. In the check's Ga₂O₃ on GaN, the insulator's conduction edge over the channel's valence edge is 0.38 eV below one group's measured value, and the barrier for holes is within 0.1 eV of one group's measured value. This design may miss by another amount.", "quench_ps": 13.8, "partly_crystallised": false, "strongest_bragg_peak_of_the_cations": 0.181, "barriers_ev": {"electrons": 1.038, "holes": 0.949}, "r2scan_gap_at_one_k_point_ev": 2.174, "largest_force_left_ev_angstrom": 0.074, "structure_from_learned_potential": {"lattice_angstrom": [[9.567, 5.524, 0.0], [-9.567, 5.524, 0.0], [0.0, 0.0, 48.818]], "sites_fractional": [["Ga", 0.0048, 0.5007, 0.575], ["Ga", 0.1723, 0.8349, 0.5737], ["Ga", 0.009, 0.0063, 0.5743], ["Ga", 0.1748, 0.3398, 0.5746], ["Ga", 0.3409, 0.6696, 0.5744], ["Ga", 0.3405, 0.172, 0.5755], ["Ga", 0.5091, 0.502, 0.5756], ["Ga", 0.6754, 0.8339, 0.5753], ["Ga", 0.5064, 0.0019, 0.5743], ["Ga", 0.671, 0.3328, 0.5757], ["Ga", 0.8366, 0.6672, 0.5716], ["Ga", 0.8342, 0.1645, 0.5759], ["N", 0.1717, 0.6667, 0.5613], ["N", 0.3385, 0.0034, 0.5622], ["N", 0.1749, 0.173, 0.5615], ["N", 0.3421, 0.5037, 0.5618], ["N", 0.5084, 0.8358, 0.5617], ["N", 0.5067, 0.3358, 0.5618], ["N", 0.6696, 0.6671, 0.5606], ["N", 0.8397, 0.0031, 0.5617], ["N", 0.6719, 0.1675, 0.5617], ["N", 0.8375, 0.4974, 0.5613], ["N", 0.0068, 0.838, 0.5614], ["N", 0.0025, 0.3322, 0.563], ["Ga", 0.1671, 0.6663, 0.5215], ["Ga", 0.3342, 0.001, 0.5218], ["Ga", 0.168, 0.1677, 0.5217], ["Ga", 0.3349, 0.5005, 0.5217], ["Ga", 0.5014, 0.8337, 0.5217], ["Ga", 0.501, 0.3339, 0.5219], ["Ga", 0.666, 0.6666, 0.5212], ["Ga", 0.8339, 0.0005, 0.5218], ["Ga", 0.6676, 0.167, 0.5217], ["Ga", 0.8335, 0.4985, 0.5215], ["Ga", 0.0012, 0.8346, 0.5213], ["Ga", 0.9999, 0.3328, 0.5221], ["N", 0.0, 0.5, 0.5084], ["N", 0.1667, 0.8333, 0.5084], ["N", 0.0, 0.0, 0.5084], ["N", 0.1667, 0.3333, 0.5084], ["N", 0.3333, 0.6667, 0.5084], ["N", 0.3333, 0.1667, 0.5084], ["N", 0.5, 0.5, 0.5084], ["N", 0.6667, 0.8333, 0.5084], ["N", 0.5, 0.0, 0.5084], ["N", 0.6667, 0.3333, 0.5084], ["N", 0.8333, 0.6667, 0.5084], ["N", 0.8333, 0.1667, 0.5084], ["Ga", 0.0, 0.5, 0.4683], ["Ga", 0.1667, 0.8333, 0.4683], ["Ga", 0.0, 0.0, 0.4683], ["Ga", 0.1667, 0.3333, 0.4683], ["Ga", 0.3333, 0.6667, 0.4683], ["Ga", 0.3333, 0.1667, 0.4683], ["Ga", 0.5, 0.5, 0.4683], ["Ga", 0.6667, 0.8333, 0.4683], ["Ga", 0.5, 0.0, 0.4683], ["Ga", 0.6667, 0.3333, 0.4683], ["Ga", 0.8333, 0.6667, 0.4683], ["Ga", 0.8333, 0.1667, 0.4683], ["N", 0.1667, 0.6667, 0.4552], ["N", 0.3333, 1.0, 0.4552], ["N", 0.1667, 0.1667, 0.4552], ["N", 0.3333, 0.5, 0.4552], ["N", 0.5, 0.8333, 0.4552], ["N", 0.5, 0.3333, 0.4552], ["N", 0.6667, 0.6667, 0.4552], ["N", 0.8333, 1.0, 0.4552], ["N", 0.6667, 0.1667, 0.4552], ["N", 0.8333, 0.5, 0.4552], ["N", 0.0, 0.8333, 0.4552], ["N", 1.0, 0.3333, 0.4552], ["Ga", 0.1667, 0.6667, 0.4151], ["Ga", 0.3333, 1.0, 0.4151], ["Ga", 0.1667, 0.1667, 0.4151], ["Ga", 0.3333, 0.5, 0.4151], ["Ga", 0.5, 0.8333, 0.4151], ["Ga", 0.5, 0.3333, 0.4151], ["Ga", 0.6667, 0.6667, 0.4151], ["Ga", 0.8333, 1.0, 0.4151], ["Ga", 0.6667, 0.1667, 0.4151], ["Ga", 0.8333, 0.5, 0.4151], ["Ga", 0.0, 0.8333, 0.4151], ["Ga", 1.0, 0.3333, 0.4151], ["N", 0.0, 0.5, 0.402], ["N", 0.1667, 0.8333, 0.402], ["N", 0.0, 0.0, 0.402], ["N", 0.1667, 0.3333, 0.402], ["N", 0.3333, 0.6667, 0.402], ["N", 0.3333, 0.1667, 0.402], ["N", 0.5, 0.5, 0.402], ["N", 0.6667, 0.8333, 0.402], ["N", 0.5, 0.0, 0.402], ["N", 0.6667, 0.3333, 0.402], ["N", 0.8333, 0.6667, 0.402], ["N", 0.8333, 0.1667, 0.402], ["Ga", 0.0, 0.5, 0.3619], ["Ga", 0.1667, 0.8333, 0.3619], ["Ga", 0.0, 0.0, 0.3619], ["Ga", 0.1667, 0.3333, 0.3619], ["Ga", 0.3333, 0.6667, 0.3619], ["Ga", 0.3333, 0.1667, 0.3619], ["Ga", 0.5, 0.5, 0.3619], ["Ga", 0.6667, 0.8333, 0.3619], ["Ga", 0.5, 0.0, 0.3619], ["Ga", 0.6667, 0.3333, 0.3619], ["Ga", 0.8333, 0.6667, 0.3619], ["Ga", 0.8333, 0.1667, 0.3619], ["N", 0.1667, 0.6667, 0.3488], ["N", 0.3333, 1.0, 0.3488], ["N", 0.1667, 0.1667, 0.3488], ["N", 0.3333, 0.5, 0.3488], ["N", 0.5, 0.8333, 0.3488], ["N", 0.5, 0.3333, 0.3488], ["N", 0.6667, 0.6667, 0.3488], ["N", 0.8333, 1.0, 0.3488], ["N", 0.6667, 0.1667, 0.3488], ["N", 0.8333, 0.5, 0.3488], ["N", 0.0, 0.8333, 0.3488], ["N", 1.0, 0.3333, 0.3488], ["H", 0.3333, 1.0, 0.3279], ["H", 0.1667, 0.1667, 0.3279], ["H", 0.3333, 0.5, 0.3279], ["H", 0.5, 0.8333, 0.3279], ["H", 0.6667, 0.6667, 0.3279], ["H", 0.6667, 0.1667, 0.3279], ["H", 0.8333, 0.5, 0.3279], ["H", 0.0, 0.8333, 0.3279], ["H", 1.0, 0.3333, 0.3279], ["Ga", 0.9936, 0.4902, 0.0023], ["Ga", 0.1541, 0.8272, 0.9973], ["Ga", 0.998, 0.0015, 0.998], ["Ga", 0.1597, 0.3271, 0.0009], ["Ga", 0.3297, 0.6647, 0.0065], ["Ga", 0.3289, 0.1667, 0.0001], ["Ga", 0.4979, 0.4991, 0.9988], ["Ga", 0.6598, 0.832, 0.9979], ["Ga", 0.4924, 0.9972, 0.9997], ["Ga", 0.6598, 0.3297, 0.9994], ["Ga", 0.8246, 0.6668, 0.0023], ["Ga", 0.8217, 0.1613, 0.0007], ["N", 0.1607, 0.6636, 0.0126], ["N", 0.3217, 0.9933, 0.0116], ["N", 0.1629, 0.1648, 0.014], ["N", 0.3285, 0.4963, 0.0126], ["N", 0.4956, 0.8316, 0.0135], ["N", 0.4965, 0.3334, 0.0134], ["N", 0.6588, 0.6673, 0.0135], ["N", 0.8273, 0.9961, 0.0119], ["N", 0.6579, 0.1641, 0.014], ["N", 0.8287, 0.4978, 0.013], ["N", 0.9948, 0.8328, 0.0128], ["N", 0.9935, 0.3262, 0.0142], ["Ga", 0.1648, 0.6673, 0.0537], ["Ga", 0.3316, 0.9992, 0.0523], ["Ga", 0.1661, 0.1657, 0.0533], ["Ga", 0.3333, 0.4978, 0.0536], ["Ga", 0.502, 0.8352, 0.0537], ["Ga", 0.4999, 0.3333, 0.053], ["Ga", 0.6652, 0.6671, 0.0531], ["Ga", 0.8331, 0.9992, 0.0523], ["Ga", 0.6658, 0.1669, 0.0533], ["Ga", 0.8317, 0.4991, 0.0532], ["Ga", 0.0001, 0.8344, 0.0528], ["Ga", 0.9991, 0.3317, 0.0537], ["N", 0.0, 0.5, 0.0663], ["N", 0.1667, 0.8333, 0.0663], ["N", 0.0, 0.0, 0.0663], ["N", 0.1667, 0.3333, 0.0663], ["N", 0.3333, 0.6667, 0.0663], ["N", 0.3333, 0.1667, 0.0663], ["N", 0.5, 0.5, 0.0663], ["N", 0.6667, 0.8333, 0.0663], ["N", 0.5, 0.0, 0.0663], ["N", 0.6667, 0.3333, 0.0663], ["N", 0.8333, 0.6667, 0.0663], ["N", 0.8333, 0.1667, 0.0663], ["Ga", 0.0, 0.5, 0.1064], ["Ga", 0.1667, 0.8333, 0.1064], ["Ga", 0.0, 0.0, 0.1064], ["Ga", 0.1667, 0.3333, 0.1064], ["Ga", 0.3333, 0.6667, 0.1064], ["Ga", 0.3333, 0.1667, 0.1064], ["Ga", 0.5, 0.5, 0.1064], ["Ga", 0.6667, 0.8333, 0.1064], ["Ga", 0.5, 0.0, 0.1064], ["Ga", 0.6667, 0.3333, 0.1064], ["Ga", 0.8333, 0.6667, 0.1064], ["Ga", 0.8333, 0.1667, 0.1064], ["N", 0.1667, 0.6667, 0.1195], ["N", 0.3333, 1.0, 0.1195], ["N", 0.1667, 0.1667, 0.1195], ["N", 0.3333, 0.5, 0.1195], ["N", 0.5, 0.8333, 0.1195], ["N", 0.5, 0.3333, 0.1195], ["N", 0.6667, 0.6667, 0.1195], ["N", 0.8333, 1.0, 0.1195], ["N", 0.6667, 0.1667, 0.1195], ["N", 0.8333, 0.5, 0.1195], ["N", 0.0, 0.8333, 0.1195], ["N", 1.0, 0.3333, 0.1195], ["Ga", 0.1667, 0.6667, 0.1596], ["Ga", 0.3333, 1.0, 0.1596], ["Ga", 0.1667, 0.1667, 0.1596], ["Ga", 0.3333, 0.5, 0.1596], ["Ga", 0.5, 0.8333, 0.1596], ["Ga", 0.5, 0.3333, 0.1596], ["Ga", 0.6667, 0.6667, 0.1596], ["Ga", 0.8333, 1.0, 0.1596], ["Ga", 0.6667, 0.1667, 0.1596], ["Ga", 0.8333, 0.5, 0.1596], ["Ga", 0.0, 0.8333, 0.1596], ["Ga", 1.0, 0.3333, 0.1596], ["N", 0.0, 0.5, 0.1727], ["N", 0.1667, 0.8333, 0.1727], ["N", 0.0, 0.0, 0.1727], ["N", 0.1667, 0.3333, 0.1727], ["N", 0.3333, 0.6667, 0.1727], ["N", 0.3333, 0.1667, 0.1727], ["N", 0.5, 0.5, 0.1727], ["N", 0.6667, 0.8333, 0.1727], ["N", 0.5, 0.0, 0.1727], ["N", 0.6667, 0.3333, 0.1727], ["N", 0.8333, 0.6667, 0.1727], ["N", 0.8333, 0.1667, 0.1727], ["Ga", 0.0, 0.5, 0.2128], ["Ga", 0.1667, 0.8333, 0.2128], ["Ga", 0.0, 0.0, 0.2128], ["Ga", 0.1667, 0.3333, 0.2128], ["Ga", 0.3333, 0.6667, 0.2128], ["Ga", 0.3333, 0.1667, 0.2128], ["Ga", 0.5, 0.5, 0.2128], ["Ga", 0.6667, 0.8333, 0.2128], ["Ga", 0.5, 0.0, 0.2128], ["Ga", 0.6667, 0.3333, 0.2128], ["Ga", 0.8333, 0.6667, 0.2128], ["Ga", 0.8333, 0.1667, 0.2128], ["N", 0.1667, 0.6667, 0.2259], ["N", 0.3333, 1.0, 0.2259], ["N", 0.1667, 0.1667, 0.2259], ["N", 0.3333, 0.5, 0.2259], ["N", 0.5, 0.8333, 0.2259], ["N", 0.5, 0.3333, 0.2259], ["N", 0.6667, 0.6667, 0.2259], ["N", 0.8333, 1.0, 0.2259], ["N", 0.6667, 0.1667, 0.2259], ["N", 0.8333, 0.5, 0.2259], ["N", 0.0, 0.8333, 0.2259], ["N", 1.0, 0.3333, 0.2259], ["H", 0.3333, 1.0, 0.2468], ["H", 0.1667, 0.1667, 0.2468], ["H", 0.3333, 0.5, 0.2468], ["H", 0.5, 0.8333, 0.2468], ["H", 0.6667, 0.6667, 0.2468], ["H", 0.6667, 0.1667, 0.2468], ["H", 0.8333, 0.5, 0.2468], ["H", 0.0, 0.8333, 0.2468], ["H", 1.0, 0.3333, 0.2468], ["Ga", 0.5444, 0.1071, 0.687], ["Sc", 0.2184, 0.9568, 0.7164], ["Ga", 0.166, 0.1723, 0.946], ["O", 0.8312, 0.9136, 0.6617], ["O", 0.7227, 0.8342, 0.6115], ["O", 0.3562, 0.6833, 0.6123], ["O", 0.945, 0.7136, 0.7666], ["O", 0.8031, 0.2734, 0.8133], ["O", 0.6414, 0.0354, 0.6675], ["O", 0.8057, 0.176, 0.9634], ["O", 0.0238, 0.017, 0.9613], ["O", 0.5288, 0.5089, 0.6139], ["O", 0.2836, 0.4249, 0.712], ["Ga", 0.8861, 0.6552, 0.8382], ["Ga", 0.3794, 0.9821, 0.7781], ["Ga", 0.3022, 0.9394, 0.8437], ["Ga", 0.0933, 0.8667, 0.7872], ["O", 0.2761, 0.8796, 0.9097], ["O", 0.6873, 0.2744, 0.7032], ["O", 0.7615, 0.1974, 0.8641], ["Sc", 0.9113, 0.1674, 0.8497], ["O", 0.3399, 0.1976, 0.6131], ["Ga", 0.4943, 0.8984, 0.733], ["Sc", 0.4925, 0.5771, 0.7293], ["Ga", 0.6197, 0.1472, 0.9458], ["O", 0.0982, 0.7614, 0.961], ["O", 0.9766, 0.4662, 0.9638], ["O", 0.6676, 0.0429, 0.7423], ["Ga", 0.3365, 0.3165, 0.6928], ["O", 0.423, 0.0019, 0.7143], ["O", 0.0125, 0.5105, 0.6136], ["O", 0.5004, 0.9877, 0.9632], ["O", 0.9857, 0.4073, 0.72], ["O", 0.9835, 0.8191, 0.8204], ["Ga", 0.7585, 0.5646, 0.7805], ["Ga", 0.6453, 0.1448, 0.6336], ["Sc", 0.3808, 0.5431, 0.6375], ["O", 0.09, 0.341, 0.856], ["O", 0.9611, 0.5398, 0.8461], ["O", 0.8453, 0.6575, 0.6085], ["O", 0.0088, 0.2244, 0.7593], ["Ga", 0.0007, 0.6653, 0.6244], ["O", 0.3565, 0.5476, 0.7588], ["O", 0.3307, 0.1989, 0.9632], ["O", 0.5128, 0.414, 0.7099], ["O", 0.8101, 0.1406, 0.6152], ["Ga", 0.1932, 0.2093, 0.6296], ["O", 0.6372, 0.8067, 0.9604], ["O", 0.4346, 0.7484, 0.7082], ["O", 0.0627, 0.1959, 0.6561], ["O", 0.3336, 0.8464, 0.6631], ["Ga", 0.3004, 0.65, 0.78], ["Sc", 0.9657, 0.5492, 0.7422], ["O", 0.9999, 0.8756, 0.7072], ["O", 0.2713, 0.2469, 0.913], ["O", 0.1306, 0.5701, 0.7606], ["O", 0.0276, 0.0476, 0.6117], ["O", 0.9387, 0.0787, 0.8167], ["O", 0.5063, 0.1921, 0.9148], ["O", 0.1923, 0.3663, 0.613], ["O", 0.9406, 0.0113, 0.8657], ["O", 0.6578, 0.479, 0.6583], ["Ga", 0.6994, 0.2615, 0.7844], ["O", 0.8338, 0.5828, 0.712], ["O", 0.5139, 0.1797, 0.656], ["O", 0.7855, 0.423, 0.7645], ["O", 0.6767, 0.7673, 0.7136], ["O", 0.2169, 0.1266, 0.699], ["Sc", 0.6348, 0.8474, 0.6801], ["Ga", 0.9723, 0.304, 0.9479], ["Ga", 0.0466, 0.0012, 0.8344], ["Sc", 0.0041, 0.0527, 0.6856], ["O", 0.2257, 0.5632, 0.8888], ["O", 0.8772, 0.3271, 0.6606], ["Ga", 0.8546, 0.0028, 0.6277], ["Sc", 0.0491, 0.3856, 0.642], ["Sc", 0.8252, 0.7698, 0.7367], ["O", 0.0758, 0.9453, 0.9088], ["O", 0.8935, 0.1277, 0.7046], ["O", 0.8443, 0.7065, 0.8719], ["Ga", 0.7745, 0.5481, 0.8937], ["O", 0.7009, 0.384, 0.8745], ["O", 0.1346, 0.0505, 0.7962], ["O", 0.6405, 0.314, 0.9613], ["O", 0.6606, 0.6124, 0.7571], ["O", 0.501, 0.991, 0.6123], ["O", 0.2691, 0.7737, 0.8584], ["Ga", 0.3448, 0.8354, 0.6269], ["O", 0.5499, 0.6797, 0.6575], ["O", 0.6663, 0.0763, 0.9154], ["Ga", 0.7956, 0.3641, 0.8445], ["Sc", 0.1533, 0.4142, 0.7413], ["O", 0.6447, 0.2966, 0.6128], ["Ga", 0.5144, 0.3297, 0.6355], ["Ga", 0.6738, 0.4338, 0.6941], ["O", 0.8862, 0.9528, 0.7569], ["Ga", 0.858, 0.2783, 0.696], ["O", 0.174, 0.814, 0.612], ["Ga", 0.1038, 0.8113, 0.9241], ["Ga", 0.6681, 0.6672, 0.9429], ["Ga", 0.9794, 0.7131, 0.6903], ["Ga", 0.6127, 0.1663, 0.8862], ["O", 0.4445, 0.0687, 0.8667], ["O", 0.356, 0.3449, 0.655], ["O", 0.9384, 0.7066, 0.6554], ["O", 0.5103, 0.5086, 0.9615], ["O", 0.5173, 0.1557, 0.7825], ["Ga", 0.6356, 0.8981, 0.9255], ["O", 0.0063, 0.2794, 0.9136], ["O", 0.4113, 0.8376, 0.7669], ["Sc", 0.4899, 0.3411, 0.9374], ["O", 0.4853, 0.7723, 0.9073], ["Sc", 0.1594, 0.561, 0.8475], ["Sc", 0.1745, 0.3668, 0.8932], ["Sc", 0.297, 0.0718, 0.8944], ["Ga", 0.3313, 0.7587, 0.8933], ["Ga", 0.2725, 0.6963, 0.6856], ["O", 0.1353, 0.3143, 0.9631], ["O", 0.7414, 0.5282, 0.8167], ["O", 0.2646, 0.6004, 0.8147], ["Ga", 0.0076, 0.0921, 0.7825], ["O", 0.1388, 0.7248, 0.7061], ["O", 0.2614, 0.8945, 0.8072], ["Ga", 0.925, 0.5896, 0.952], ["O", 0.7603, 0.8279, 0.9166], ["O", 0.2176, 0.5415, 0.6624], ["O", 0.6373, 0.5247, 0.9174], ["O", 0.2214, 0.9404, 0.7561], ["O", 0.9457, 0.6267, 0.9155], ["Sc", 0.7179, 0.6667, 0.6382], ["Ga", 0.9017, 0.8793, 0.8918], ["O", 0.8065, 0.6483, 0.9644], ["O", 0.1992, 0.0241, 0.8557], ["Ga", 0.8448, 0.0804, 0.7409]]}, "structure_after_r2scan": {"lattice_angstrom": [[9.567, 5.524, 0.0], [-9.567, 5.524, 0.0], [0.0, 0.0, 48.818]], "sites_fractional": [["Ga", 0.0039, 0.5003, 0.5749], ["Ga", 0.1702, 0.8337, 0.5733], ["Ga", 0.0072, 0.0049, 0.5743], ["Ga", 0.1738, 0.3386, 0.5744], ["Ga", 0.3396, 0.6688, 0.5747], ["Ga", 0.3394, 0.1706, 0.5754], ["Ga", 0.5079, 0.5013, 0.5757], ["Ga", 0.6747, 0.8329, 0.5753], ["Ga", 0.504, 0.0002, 0.5743], ["Ga", 0.6694, 0.3313, 0.5758], ["Ga", 0.8349, 0.666, 0.5719], ["Ga", 0.8325, 0.1627, 0.5759], ["N", 0.171, 0.6659, 0.5611], ["N", 0.337, 0.0023, 0.562], ["N", 0.1738, 0.1717, 0.5614], ["N", 0.3413, 0.5034, 0.5619], ["N", 0.5075, 0.8349, 0.5618], ["N", 0.5056, 0.3351, 0.5618], ["N", 0.6686, 0.6662, 0.5607], ["N", 0.8386, 0.0021, 0.5615], ["N", 0.6702, 0.166, 0.5617], ["N", 0.8361, 0.4964, 0.5613], ["N", 0.0048, 0.8368, 0.5613], ["N", 0.0013, 0.3314, 0.563], ["Ga", 0.1672, 0.6661, 0.5215], ["Ga", 0.3341, 0.001, 0.5218], ["Ga", 0.1679, 0.1675, 0.5217], ["Ga", 0.335, 0.5008, 0.5219], ["Ga", 0.5014, 0.8336, 0.5219], ["Ga", 0.5009, 0.334, 0.522], ["Ga", 0.6659, 0.6665, 0.5213], ["Ga", 0.8337, 0.0004, 0.5218], ["Ga", 0.6674, 0.1669, 0.5219], ["Ga", 0.8333, 0.4984, 0.5216], ["Ga", 0.0008, 0.8344, 0.5213], ["Ga", 0.9997, 0.3327, 0.5222], ["N", 0.0, 0.5, 0.5084], ["N", 0.1667, 0.8333, 0.5084], ["N", 0.0, 0.0, 0.5084], ["N", 0.1667, 0.3333, 0.5084], ["N", 0.3333, 0.6667, 0.5084], ["N", 0.3333, 0.1667, 0.5084], ["N", 0.5, 0.5, 0.5084], ["N", 0.6667, 0.8333, 0.5084], ["N", 0.5, 0.0, 0.5084], ["N", 0.6667, 0.3333, 0.5084], ["N", 0.8333, 0.6667, 0.5084], ["N", 0.8333, 0.1667, 0.5084], ["Ga", 0.0, 0.5, 0.4683], ["Ga", 0.1667, 0.8333, 0.4683], ["Ga", 0.0, 0.0, 0.4683], ["Ga", 0.1667, 0.3333, 0.4683], ["Ga", 0.3333, 0.6667, 0.4683], ["Ga", 0.3333, 0.1667, 0.4683], ["Ga", 0.5, 0.5, 0.4683], ["Ga", 0.6667, 0.8333, 0.4683], ["Ga", 0.5, 0.0, 0.4683], ["Ga", 0.6667, 0.3333, 0.4683], ["Ga", 0.8333, 0.6667, 0.4683], ["Ga", 0.8333, 0.1667, 0.4683], ["N", 0.1667, 0.6667, 0.4552], ["N", 0.3333, 1.0, 0.4552], ["N", 0.1667, 0.1667, 0.4552], ["N", 0.3333, 0.5, 0.4552], ["N", 0.5, 0.8333, 0.4552], ["N", 0.5, 0.3333, 0.4552], ["N", 0.6667, 0.6667, 0.4552], ["N", 0.8333, 1.0, 0.4552], ["N", 0.6667, 0.1667, 0.4552], ["N", 0.8333, 0.5, 0.4552], ["N", 0.0, 0.8333, 0.4552], ["N", 1.0, 0.3333, 0.4552], ["Ga", 0.1667, 0.6667, 0.4151], ["Ga", 0.3333, 1.0, 0.4151], ["Ga", 0.1667, 0.1667, 0.4151], ["Ga", 0.3333, 0.5, 0.4151], ["Ga", 0.5, 0.8333, 0.4151], ["Ga", 0.5, 0.3333, 0.4151], ["Ga", 0.6667, 0.6667, 0.4151], ["Ga", 0.8333, 1.0, 0.4151], ["Ga", 0.6667, 0.1667, 0.4151], ["Ga", 0.8333, 0.5, 0.4151], ["Ga", 0.0, 0.8333, 0.4151], ["Ga", 1.0, 0.3333, 0.4151], ["N", 0.0, 0.5, 0.402], ["N", 0.1667, 0.8333, 0.402], ["N", 0.0, 0.0, 0.402], ["N", 0.1667, 0.3333, 0.402], ["N", 0.3333, 0.6667, 0.402], ["N", 0.3333, 0.1667, 0.402], ["N", 0.5, 0.5, 0.402], ["N", 0.6667, 0.8333, 0.402], ["N", 0.5, 0.0, 0.402], ["N", 0.6667, 0.3333, 0.402], ["N", 0.8333, 0.6667, 0.402], ["N", 0.8333, 0.1667, 0.402], ["Ga", 0.0, 0.5, 0.3619], ["Ga", 0.1667, 0.8333, 0.3619], ["Ga", 0.0, 0.0, 0.3619], ["Ga", 0.1667, 0.3333, 0.3619], ["Ga", 0.3333, 0.6667, 0.3619], ["Ga", 0.3333, 0.1667, 0.3619], ["Ga", 0.5, 0.5, 0.3619], ["Ga", 0.6667, 0.8333, 0.3619], ["Ga", 0.5, 0.0, 0.3619], ["Ga", 0.6667, 0.3333, 0.3619], ["Ga", 0.8333, 0.6667, 0.3619], ["Ga", 0.8333, 0.1667, 0.3619], ["N", 0.1667, 0.6667, 0.3488], ["N", 0.3333, 1.0, 0.3488], ["N", 0.1667, 0.1667, 0.3488], ["N", 0.3333, 0.5, 0.3488], ["N", 0.5, 0.8333, 0.3488], ["N", 0.5, 0.3333, 0.3488], ["N", 0.6667, 0.6667, 0.3488], ["N", 0.8333, 1.0, 0.3488], ["N", 0.6667, 0.1667, 0.3488], ["N", 0.8333, 0.5, 0.3488], ["N", 0.0, 0.8333, 0.3488], ["N", 1.0, 0.3333, 0.3488], ["H", 0.3333, 1.0, 0.3279], ["H", 0.1667, 0.1667, 0.3279], ["H", 0.3333, 0.5, 0.3279], ["H", 0.5, 0.8333, 0.3279], ["H", 0.6667, 0.6667, 0.3279], ["H", 0.6667, 0.1667, 0.3279], ["H", 0.8333, 0.5, 0.3279], ["H", 0.0, 0.8333, 0.3279], ["H", 1.0, 0.3333, 0.3279], ["Ga", 0.9948, 0.492, 0.002], ["Ga", 0.1562, 0.8298, 0.9975], ["Ga", 0.9997, 0.0031, 0.9979], ["Ga", 0.1604, 0.3283, 0.0006], ["Ga", 0.3311, 0.6665, 0.0061], ["Ga", 0.3304, 0.169, 0.9999], ["Ga", 0.4992, 0.5008, 0.9988], ["Ga", 0.6616, 0.8335, 0.998], ["Ga", 0.4937, 0.9991, 0.9996], ["Ga", 0.6611, 0.3314, 0.9993], ["Ga", 0.8259, 0.6684, 0.0023], ["Ga", 0.823, 0.1631, 0.0005], ["N", 0.1621, 0.6653, 0.0126], ["N", 0.3233, 0.9957, 0.0117], ["N", 0.1644, 0.1667, 0.014], ["N", 0.3293, 0.4977, 0.0125], ["N", 0.4971, 0.8334, 0.0134], ["N", 0.498, 0.3351, 0.0133], ["N", 0.6601, 0.6687, 0.0136], ["N", 0.829, 0.9981, 0.0119], ["N", 0.6595, 0.1659, 0.014], ["N", 0.83, 0.4993, 0.013], ["N", 0.9961, 0.8344, 0.0129], ["N", 0.9947, 0.3281, 0.0141], ["Ga", 0.1649, 0.6674, 0.0536], ["Ga", 0.3317, 0.9995, 0.0522], ["Ga", 0.1662, 0.1659, 0.0532], ["Ga", 0.3332, 0.4979, 0.0534], ["Ga", 0.5021, 0.8354, 0.0536], ["Ga", 0.5, 0.3335, 0.0529], ["Ga", 0.6654, 0.6672, 0.0531], ["Ga", 0.8334, 0.9996, 0.0522], ["Ga", 0.666, 0.1671, 0.0532], ["Ga", 0.8317, 0.4992, 0.0532], ["Ga", 0.0002, 0.8346, 0.0527], ["Ga", 0.9992, 0.3318, 0.0536], ["N", 0.0, 0.5, 0.0663], ["N", 0.1667, 0.8333, 0.0663], ["N", 0.0, 0.0, 0.0663], ["N", 0.1667, 0.3333, 0.0663], ["N", 0.3333, 0.6667, 0.0663], ["N", 0.3333, 0.1667, 0.0663], ["N", 0.5, 0.5, 0.0663], ["N", 0.6667, 0.8333, 0.0663], ["N", 0.5, 0.0, 0.0663], ["N", 0.6667, 0.3333, 0.0663], ["N", 0.8333, 0.6667, 0.0663], ["N", 0.8333, 0.1667, 0.0663], ["Ga", 0.0, 0.5, 0.1064], ["Ga", 0.1667, 0.8333, 0.1064], ["Ga", 0.0, 0.0, 0.1064], ["Ga", 0.1667, 0.3333, 0.1064], ["Ga", 0.3333, 0.6667, 0.1064], ["Ga", 0.3333, 0.1667, 0.1064], ["Ga", 0.5, 0.5, 0.1064], ["Ga", 0.6667, 0.8333, 0.1064], ["Ga", 0.5, 0.0, 0.1064], ["Ga", 0.6667, 0.3333, 0.1064], ["Ga", 0.8333, 0.6667, 0.1064], ["Ga", 0.8333, 0.1667, 0.1064], ["N", 0.1667, 0.6667, 0.1195], ["N", 0.3333, 1.0, 0.1195], ["N", 0.1667, 0.1667, 0.1195], ["N", 0.3333, 0.5, 0.1195], ["N", 0.5, 0.8333, 0.1195], ["N", 0.5, 0.3333, 0.1195], ["N", 0.6667, 0.6667, 0.1195], ["N", 0.8333, 1.0, 0.1195], ["N", 0.6667, 0.1667, 0.1195], ["N", 0.8333, 0.5, 0.1195], ["N", 0.0, 0.8333, 0.1195], ["N", 1.0, 0.3333, 0.1195], ["Ga", 0.1667, 0.6667, 0.1596], ["Ga", 0.3333, 1.0, 0.1596], ["Ga", 0.1667, 0.1667, 0.1596], ["Ga", 0.3333, 0.5, 0.1596], ["Ga", 0.5, 0.8333, 0.1596], ["Ga", 0.5, 0.3333, 0.1596], ["Ga", 0.6667, 0.6667, 0.1596], ["Ga", 0.8333, 1.0, 0.1596], ["Ga", 0.6667, 0.1667, 0.1596], ["Ga", 0.8333, 0.5, 0.1596], ["Ga", 0.0, 0.8333, 0.1596], ["Ga", 1.0, 0.3333, 0.1596], ["N", 0.0, 0.5, 0.1727], ["N", 0.1667, 0.8333, 0.1727], ["N", 0.0, 0.0, 0.1727], ["N", 0.1667, 0.3333, 0.1727], ["N", 0.3333, 0.6667, 0.1727], ["N", 0.3333, 0.1667, 0.1727], ["N", 0.5, 0.5, 0.1727], ["N", 0.6667, 0.8333, 0.1727], ["N", 0.5, 0.0, 0.1727], ["N", 0.6667, 0.3333, 0.1727], ["N", 0.8333, 0.6667, 0.1727], ["N", 0.8333, 0.1667, 0.1727], ["Ga", 0.0, 0.5, 0.2128], ["Ga", 0.1667, 0.8333, 0.2128], ["Ga", 0.0, 0.0, 0.2128], ["Ga", 0.1667, 0.3333, 0.2128], ["Ga", 0.3333, 0.6667, 0.2128], ["Ga", 0.3333, 0.1667, 0.2128], ["Ga", 0.5, 0.5, 0.2128], ["Ga", 0.6667, 0.8333, 0.2128], ["Ga", 0.5, 0.0, 0.2128], ["Ga", 0.6667, 0.3333, 0.2128], ["Ga", 0.8333, 0.6667, 0.2128], ["Ga", 0.8333, 0.1667, 0.2128], ["N", 0.1667, 0.6667, 0.2259], ["N", 0.3333, 1.0, 0.2259], ["N", 0.1667, 0.1667, 0.2259], ["N", 0.3333, 0.5, 0.2259], ["N", 0.5, 0.8333, 0.2259], ["N", 0.5, 0.3333, 0.2259], ["N", 0.6667, 0.6667, 0.2259], ["N", 0.8333, 1.0, 0.2259], ["N", 0.6667, 0.1667, 0.2259], ["N", 0.8333, 0.5, 0.2259], ["N", 0.0, 0.8333, 0.2259], ["N", 1.0, 0.3333, 0.2259], ["H", 0.3333, 1.0, 0.2468], ["H", 0.1667, 0.1667, 0.2468], ["H", 0.3333, 0.5, 0.2468], ["H", 0.5, 0.8333, 0.2468], ["H", 0.6667, 0.6667, 0.2468], ["H", 0.6667, 0.1667, 0.2468], ["H", 0.8333, 0.5, 0.2468], ["H", 0.0, 0.8333, 0.2468], ["H", 1.0, 0.3333, 0.2468], ["Ga", 0.5548, 0.1049, 0.6877], ["Sc", 0.2185, 0.9523, 0.7157], ["Ga", 0.168, 0.1739, 0.9456], ["O", 0.8287, 0.9131, 0.6625], ["O", 0.7228, 0.8329, 0.6114], ["O", 0.3534, 0.6821, 0.6126], ["O", 0.9559, 0.72, 0.7664], ["O", 0.828, 0.2854, 0.8161], ["O", 0.633, 0.0239, 0.6655], ["O", 0.8077, 0.1799, 0.9633], ["O", 0.0275, 0.0186, 0.9614], ["O", 0.5278, 0.5091, 0.614], ["O", 0.2823, 0.4066, 0.7134], ["Ga", 0.8999, 0.6645, 0.8389], ["Ga", 0.3954, 0.9833, 0.7772], ["Ga", 0.3097, 0.9463, 0.8438], ["Ga", 0.1056, 0.8772, 0.7865], ["O", 0.2784, 0.8853, 0.9089], ["O", 0.6979, 0.2717, 0.7038], ["O", 0.767, 0.2052, 0.8653], ["Sc", 0.9117, 0.1746, 0.8478], ["O", 0.34, 0.1959, 0.613], ["Ga", 0.4748, 0.877, 0.7301], ["Sc", 0.4947, 0.5542, 0.7308], ["Ga", 0.619, 0.1504, 0.9456], ["O", 0.1029, 0.768, 0.9611], ["O", 0.9797, 0.4709, 0.9636], ["O", 0.6614, 0.9855, 0.7233], ["Ga", 0.3382, 0.307, 0.6923], ["O", 0.421, 0.9975, 0.7134], ["O", 0.0107, 0.5097, 0.6134], ["O", 0.4993, 0.9919, 0.9632], ["O", 0.0001, 0.4184, 0.7187], ["O", 0.9969, 0.8254, 0.8203], ["Ga", 0.7762, 0.5689, 0.7814], ["Ga", 0.6401, 0.139, 0.6335], ["Sc", 0.3809, 0.5427, 0.6378], ["O", 0.0931, 0.3455, 0.8551], ["O", 0.9747, 0.551, 0.8483], ["O", 0.8423, 0.6547, 0.6086], ["O", 0.9824, 0.2156, 0.7593], ["Ga", 0.9985, 0.6645, 0.6245], ["O", 0.357, 0.5357, 0.7593], ["O", 0.333, 0.2032, 0.9631], ["O", 0.5126, 0.3955, 0.7101], ["O", 0.807, 0.137, 0.6149], ["Ga", 0.1936, 0.2077, 0.6293], ["O", 0.643, 0.812, 0.9605], ["O", 0.4185, 0.7314, 0.7057], ["O", 0.0616, 0.1929, 0.6551], ["O", 0.3026, 0.8328, 0.6626], ["Ga", 0.3085, 0.6451, 0.7795], ["Sc", 0.9824, 0.5602, 0.7415], ["O", 0.9971, 0.8724, 0.7077], ["O", 0.2731, 0.2512, 0.9128], ["O", 0.1386, 0.5678, 0.7607], ["O", 0.0245, 0.0457, 0.6116], ["O", 0.929, 0.0705, 0.8162], ["O", 0.5097, 0.1976, 0.915], ["O", 0.1928, 0.3641, 0.6125], ["O", 0.9494, 0.023, 0.8655], ["O", 0.6579, 0.4773, 0.6586], ["Ga", 0.7308, 0.2736, 0.7861], ["O", 0.8341, 0.5783, 0.7121], ["O", 0.5182, 0.1807, 0.6574], ["O", 0.8063, 0.4299, 0.7655], ["O", 0.6639, 0.7311, 0.7128], ["O", 0.2179, 0.1169, 0.6969], ["Sc", 0.6323, 0.8429, 0.6826], ["Ga", 0.974, 0.3079, 0.9476], ["Ga", 0.0492, 0.0063, 0.8337], ["Sc", 0.0087, 0.051, 0.6846], ["O", 0.2349, 0.5673, 0.8884], ["O", 0.8771, 0.3248, 0.66], ["Ga", 0.8518, 0.0005, 0.6283], ["Sc", 0.0462, 0.3805, 0.6405], ["Sc", 0.8201, 0.7589, 0.7362], ["O", 0.0814, 0.9552, 0.9091], ["O", 0.9197, 0.1453, 0.7041], ["O", 0.8519, 0.7174, 0.8719], ["Ga", 0.7805, 0.5594, 0.8939], ["O", 0.7084, 0.3946, 0.8752], ["O", 0.1292, 0.0549, 0.7943], ["O", 0.6416, 0.3171, 0.9614], ["O", 0.6655, 0.6016, 0.7585], ["O", 0.4936, 0.9886, 0.6123], ["O", 0.2803, 0.7816, 0.8582], ["Ga", 0.3382, 0.8328, 0.6271], ["O", 0.5495, 0.681, 0.6573], ["O", 0.6685, 0.0803, 0.9155], ["Ga", 0.8097, 0.3767, 0.8466], ["Sc", 0.1519, 0.4057, 0.7413], ["O", 0.6416, 0.2928, 0.6128], ["Ga", 0.5146, 0.3264, 0.6361], ["Ga", 0.6772, 0.4276, 0.694], ["O", 0.8722, 0.944, 0.7558], ["Ga", 0.8726, 0.2864, 0.6955], ["O", 0.1697, 0.8121, 0.6113], ["Ga", 0.1084, 0.82, 0.9242], ["Ga", 0.6724, 0.673, 0.943], ["Ga", 0.9764, 0.7112, 0.6904], ["Ga", 0.6163, 0.1722, 0.8865], ["O", 0.4506, 0.0794, 0.8665], ["O", 0.3565, 0.3426, 0.6548], ["O", 0.939, 0.7085, 0.6555], ["O", 0.5135, 0.5133, 0.9617], ["O", 0.5629, 0.1374, 0.778], ["Ga", 0.641, 0.9037, 0.9256], ["O", 0.0074, 0.2875, 0.9132], ["O", 0.4184, 0.8331, 0.7657], ["Sc", 0.4931, 0.3467, 0.9375], ["O", 0.4866, 0.7774, 0.9088], ["Sc", 0.1704, 0.5672, 0.8473], ["Sc", 0.1751, 0.3686, 0.8924], ["Sc", 0.2997, 0.0784, 0.8937], ["Ga", 0.335, 0.763, 0.8934], ["Ga", 0.2594, 0.6845, 0.6846], ["O", 0.1348, 0.3141, 0.963], ["O", 0.7589, 0.5297, 0.8177], ["O", 0.2757, 0.6077, 0.8146], ["Ga", 0.9898, 0.0828, 0.7815], ["O", 0.133, 0.7194, 0.7073], ["O", 0.2783, 0.914, 0.8069], ["Ga", 0.9308, 0.5972, 0.952], ["O", 0.7652, 0.8349, 0.9162], ["O", 0.2116, 0.5314, 0.6619], ["O", 0.6426, 0.5316, 0.9177], ["O", 0.2364, 0.9468, 0.756], ["O", 0.951, 0.6363, 0.9156], ["Sc", 0.7141, 0.665, 0.6384], ["Ga", 0.9085, 0.8907, 0.8915], ["O", 0.8095, 0.6522, 0.9645], ["O", 0.2035, 0.0293, 0.8551], ["Ga", 0.8372, 0.069, 0.7372]]}, "definitions": "The barrier for holes is the channel's valence edge less the insulator's, and that for electrons is the insulator's conduction edge less the channel's. By our own rule, the glass's valence edge passes over one filled level for every 20 anions, which in oxides usually puts it 0.2 to 0.7 eV under the highest, and with nitrogen can put it further. Its conduction edge passes over up to as many empty levels that are spread over fewer than ten atoms.", "run_times": ["r²SCAN and HSE06 on the channel's crystal (4 atoms): 11 s on 16 vCPUs (Intel Xeon).", "melt, quench and vibrations of the glass with PET-MAD, 6 runs (115 atoms): 1,073 to 2,518 s each on 4 vCPUs (AMD EPYC, Intel Xeon).", "r²SCAN relaxation of the glass in the DFT code, 6 runs (115 atoms): 68 to 419 s each on 16 vCPUs (AMD EPYC, Intel Xeon).", "levels of the glass in the DFT code, once with HSE06 and twice with dielectric-dependent PBE0, 6 runs (115 atoms): 384 to 700 s each on 16 vCPUs (AMD EPYC, Intel Xeon).", "melt and quench of the insulator on the channel with PET-MAD, 10 runs (302 atoms): 812 to 4,090 s each on 16 vCPUs (AMD EPYC, Intel Xeon).", "r²SCAN relaxation of the stack in the DFT code, 10 runs (392 atoms): 371 to 760 s each on 16 vCPUs (AMD EPYC)."]}